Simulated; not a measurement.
{"formula": "Pb3Te2I2", "space_group": "C2/m", "property": "relaxed structure and formation energy", "method": {"name": "r²SCAN+rVV10", "program": "dft"}, "notes": ["A learned potential took the relaxation's first steps, and DFT finished it. No distortion of lower symmetry was looked for, except any that an order of spins or orbitals brings, so the crystal may be unstable against one.", "The values with spin–orbit coupling rest on a further run, with no atom moved. All the others leave it out. In our tests on four compounds of Pb, formation energies lay 0.12 eV per atom below measured enthalpies on average without the coupling, and 0.03 below with it.", "The hull is built from a list of measured and predicted phases of these elements, in the same method. Most of those were relaxed by a learned potential and then loosely by DFT, which in a few left the potential's cell as it was.", "Without spin–orbit coupling, which lowers free atoms of Tl, Pb, Bi and Po, the cohesive energy is too high.", "A label such as Pb1 counts that element's sites, in the structure's order.", "The formation energy is relative to fcc Pb, trigonal Te and solid I₂.", "Our list of phases has no other structure of this formula, so none was compared.", "Without spin–orbit coupling, the gap in r²SCAN+rVV10 of a compound of Pb, Bi or Po can be far wider than the real one, as it is in PbTe and Bi₂Te₃.", "With spin–orbit coupling a gap in r²SCAN+rVV10 is usually too narrow, so it needn't be nearer the real one than the gap without."], "values": {"formation_energy_eV_per_atom": -0.567, "energy_above_hull_meV_per_atom": 27, "cohesive_energy_eV_per_atom": 3.03, "band_gap_eV": 1.45, "gap_is_direct": false, "least_direct_gap_eV": 1.49, "density_g_per_cm3": 6.94, "volume_Å3_per_atom": 38.66, "magnetic_order": "none", "formation_energy_with_spin_orbit_eV_per_atom": -0.479, "band_gap_with_spin_orbit_eV": 0.6, "least_direct_gap_with_spin_orbit_eV": 0.66, "dimensions_of_bonding": 3, "is_polar": false, "nearest_neighbours_Å": {"Pb–Te": 3.09, "Pb–I": 3.23}, "neighbours": {"Pb1": "2 I at 3.23 Å and 4 Te at 3.23 Å [PbI₂Te₄ octahedron]", "Pb2": "3 Te (1 at 3.09 and 2 at 3.19 Å) and 3 I (2 at 3.33 and 1 at 3.49 Å) [PbTe₃I₃ octahedron, angles 85 to 94°]", "Te": "5 Pb (1 at 3.09, 2 at 3.19 and 2 at 3.23 Å)", "I": "4 Pb (1 at 3.23, 2 at 3.33 and 1 at 3.49 Å)"}, "lowest_mixture_of_other_formulas": [{"formula": "PbTe", "space_group": "Fm-3m", "share_of_atoms": 0.571, "formation_energy_eV_per_atom": -0.489, "structure_is_from": "the Materials Project"}, {"formula": "PbI2", "space_group": "P6_3mc", "share_of_atoms": 0.429, "formation_energy_eV_per_atom": -0.732, "structure_is_from": "the Materials Project"}], "energy_above_that_mixture_meV_per_atom": 27}, "structure": {"cell": {"a": 15.104, "b": 4.577, "c": 7.922, "beta": 98.75}, "sites": [["Pb", "2a", 0, 0, 0], ["Pb", "4i", 0.2554, 0, 0.7725], ["Te", "4i", 0.374, 0, 0.1263], ["I", "4i", 0.1162, 0, 0.3774]], "relaxed_in": "r²SCAN+rVV10", "before_relaxation": {"source": "a calculated one from the Alexandria database", "space_group": "C2/m", "cell": {"a": 15.351, "b": 4.641, "c": 8.257, "beta": 100.41}, "sites": [["Pb", "2a", 0, 0, 0], ["Pb", "4i", 0.2504, 0, 0.7765], ["Te", "4i", 0.3749, 0, 0.1175], ["I", "4i", 0.1243, 0, 0.3655]]}}, "notes_on_the_results": {"notes": ["Through its 4 Te and 2 I, Pb1 shares edges with 8 Pb, and corners with 6 Pb (Pb–Te/I–Pb 176 to 177°). Through its 3 Te and 3 I, Pb2 shares edges with 9 Pb, and corners with 3 Pb (Pb–Te/I–Pb 176 to 177°).", "No moments survive from a start with parallel spins.", "The band gap is indirect, from the zone-boundary point k = (1, 0, −0.5) to a point near k = (0.9, 0, 0.15). At their nearest, the two edges' k-points lie 0.29 Å⁻¹ apart. The least direct gap lies at a point near k = (0.88, 0, 0.17). Here k is in the reciprocal axes of the conventional cell."], "on_the_method": {"known_error": "On compounds with a large volume per atom in our tests, it missed measured formation enthalpies by 0.06 eV per atom and volumes by 1.7% on average. Its competing phases and elements may have used any of our builds. Put on one zero, their energies agreed within 0.13 meV per atom in nine of ten, but about one magnetic run in fifty ended in another state."}}, "run_times": {"relaxation_and_ground_state": ["The learned potential PET-MAD, first guess at the structure, which DFT may not use (7 atoms): 8 s on 4 vCPUs (AMD EPYC).", "r²SCAN+rVV10 single point, 2 runs (7 atoms): 9 s (24 k-points) and 13 s (36 k-points, spin-polarised) on 4 vCPUs (Intel Xeon).", "r²SCAN+rVV10 relaxation (7 atoms, 36 k-points, 8 steps): 24 s on 4 vCPUs (Intel Xeon).", "r²SCAN+rVV10 relaxation (7 atoms, 128 k-points, 7 steps): 9 s on 16 vCPUs (AMD EPYC).", "r²SCAN+rVV10 single point with band energies, 4 runs (7 atoms, 36 k-points): from 10 s (bands at 20 k-points) to 17 s (bands at 60 k-points) on 4 vCPUs (Intel Xeon), summing to 48 s.", "r²SCAN+rVV10+SOC single point with band energies, 2 runs (7 atoms, 24 k-points): 10 s (bands at 13 k-points) and 10 s (with a search for the band edges over many further k-points) on 16 vCPUs (Intel Xeon).", "Together these used 15 vCPU-minutes."]}}